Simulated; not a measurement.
{"step": "O2* → 2 O*", "covered_by": "PF3*, 3 in the cell, or 3.0 a nm²", "face": "Rh(111)", "about": "Part of a network of reactions for the thermal atomic layer deposition of Rh on itself. The slab was cut from the crystal at rev-vdW-DF2's lattice (a = 3.811 Å), and is 6.6 Å thick, with its lowest 50% of atoms held. In rev-vdW-DF2's tests of this slab with Cl, CO and an adatom, a finer k-mesh than the energies' moved an energy of adsorption by up to 0.01 eV (0.6%), a wider cell (where the site was the same) by 0.04 eV (2.1%), and more held layers by 0.06 eV (3.0%), where the percentages are of those energies' mean size. The clean slab has no moment in rev-vdW-DF2, but r²SCAN+rVV10 has a magnetic state that is 3 meV an atom lower, which isn't used.", "method": "Plane-wave PAW DFT in our DFT code. rev-vdW-DF2 made the structures and vibrations, from starts that learned potentials proposed, and r²SCAN+rVV10, optB88-vdW and RPBE are single points on those structures. optB88-vdW is close kin to rev-vdW-DF2, so their agreement shows little. RPBE has no dispersion, so it binds large fragments too weakly, to the slab and to each other. A star marks what is adsorbed. Energies are electronic, with no zero-point energy unless they say so. PET-MAD ran with D3 dispersion. The slab is Rh64, with its lowest 32 atoms held, in a cell of 1.01 nm² by 22.5 Å, with a dipole correction. Its k-mesh is 2×2 shifted for structures and 3×3 shifted for energies, which are extrapolated from a Gaussian smearing of 0.2 eV. Each energy had a search for lower electronic states. rev-vdW-DF2's also tested for a magnet, and the other methods have spin only where it found one. In a bond or a structure the slab's atoms are marked (s) and the layer's (l), and z is from the slab's highest atom under the layer alone. Atoms count as bonded within 1.22 times the sum of their covalent radii plus 0.1 Å, and hollows of different stacking aren't told apart. Wavenumbers are with the slab held still, so by the reduced mass the stretch of a bond to one of its atoms is too low, by up to about half where that atom is much the lighter. The layer is held still too, so the stretch of a heavy atom's bond to one of its light atoms can be several times too low. The layer's copies are spectators, and whatever the equation names is added to them. Every structure has that same count, which stay whole on the slab but are arranged anew, and its energy is taken against the layer alone, as its own search arranged it, which needn't be the lowest way. What is added can squeeze the spectators into the rest of a small cell, which can cost more than on a wide face at this coverage. Only a metal atom that is added, bare or in a complex, may bond to spectators, and not if one of its ligands is their like. Any other bond to one counts as another species, and so as another step. Whether such a layer would form, or last at a process's temperature, isn't tested here. Each reactant and product is at its lowest found, in a cell of its own with the whole layer. But O2* was sought by landing the free molecule, so a lower form may lie behind a barrier. A path may pass through such a form, and the values still count from the given one.", "the_layer_alone_in_rev-vdW-DF2": {"copies_by_their_bonds": {"P to 1 Rh": 3}}, "search": "The learned potential PET-MAD began 18 scans and 40 guesses with the bonds half made, tried tops in 112 further arrangements of the spectators, and refined the lowest. DFT tried 3 of its lowest paths, and a lower one may exist. Moves between sites, of the spectators too, are taken to be faster than the step.", "known_errors": ["Against 15 barriers of small molecules on Ru, Rh, Ir and NiAl, derived from measurements (three are those of functionals that match molecular beams, one of them RPBE), the mean absolute error was 0.41 eV (46% of the mean size) in rev-vdW-DF2, 0.50 (55%) in r²SCAN+rVV10, 0.35 (39%) in optB88-vdW and 0.16 (18%) in RPBE. On average rev-vdW-DF2 put the 7 from the gas 0.56 eV (77%) too low, the 5 splittings on the surface 0.29 eV (31%) too low and the 3 recombinations 0.28 eV (22%) too high. In rev-vdW-DF2, 29 differences between them of over 0.2 eV (0.87 on average) were 58% off, and 86% had the right sign. So rev-vdW-DF2 missed our pass mark (0.2 eV and 25%, with differences under 50% off and 85% right in sign). RPBE met it. Trends between faces are barely tested. No measured case had a halogen, a precursor or a large ligand, or was on Mo or a silicide.", "That check is of clean faces. Among spectators only two values were checked, water's binding among O on Ru and CO's barrier to burning among O on Rh (with 0.44 of a layer, against the measured 0.5), and the mean absolute error was 0.18 eV (20% of the mean size) in rev-vdW-DF2, 0.33 (37%) in r²SCAN+rVV10, 0.18 (21%) in optB88-vdW and 0.27 (30%) in RPBE. These are too few for a pass.", "A lower arrangement may exist. A fragment that is no step's reactant has seldom had such a start.", "Of 161 random states and tops on covered faces, a search twice as long from another seed found one lower by over 0.1 eV for 29 (18%), by 1.12 eV at most, and only a higher one for 25. It found one for 1 of the 2 that had none.", "In 14 random cases with no spin in the narrower cells, VASP's r²SCAN+rVV10 gave the saddles' heights over their two ends within 0.008 eV of this program's on average (1.0% of their mean size), and 0.04 eV at worst."], "outcome": "The top is a saddle that was converged on DFT's forces, with a negative curvature along its mode. DFT relaxations from its two sides gave the structures before and after it. Those could stop at 0.05 eV/Å, so either may be a shelf and no true minimum.", "top_above_the_reactants_eV": {"covered": {"rev-vdW-DF2": 0.09, "r²SCAN+rVV10": 0.16, "optB88-vdW": 0.08, "RPBE": 0.09, "range": "0.08 eV, 76% of their mean size (0.08 eV without RPBE)"}, "clean": {"rev-vdW-DF2": 0.09, "r²SCAN+rVV10": 0.15, "optB88-vdW": 0.08, "RPBE": 0.11}}, "top_above_the_free_molecule_eV": {"covered": {"rev-vdW-DF2": -1.6, "r²SCAN+rVV10": -1.56, "optB88-vdW": -1.66, "RPBE": -0.73, "range": "0.93 eV, 67% of their mean size (0.10 eV without RPBE)", "signs": "agree"}, "clean": {"rev-vdW-DF2": -1.61, "r²SCAN+rVV10": -1.56, "optB88-vdW": -1.66, "RPBE": -0.81}}, "top_above_the_products_eV": {"covered": {"rev-vdW-DF2": 2.71, "r²SCAN+rVV10": 2.96, "optB88-vdW": 2.69, "RPBE": 2.6, "range": "0.36 eV, 13% of their mean size (0.27 eV without RPBE)"}, "clean": {"rev-vdW-DF2": 2.81, "r²SCAN+rVV10": 3.08, "optB88-vdW": 2.8, "RPBE": 2.69}}, "reaction_energy_eV": {"covered": {"rev-vdW-DF2": -2.62, "r²SCAN+rVV10": -2.79, "optB88-vdW": -2.61, "RPBE": -2.5, "range": "0.29 eV, 11% of their mean size (0.18 eV without RPBE)", "signs": "agree"}, "clean": {"rev-vdW-DF2": -2.72, "r²SCAN+rVV10": -2.93, "optB88-vdW": -2.72, "RPBE": -2.58}}, "rise_of_the_top_from_the_clean_face_eV": {"rev-vdW-DF2": 0.01, "r²SCAN+rVV10": 0.0, "optB88-vdW": -0.01, "RPBE": 0.08, "range": "0.09 eV, of values near zero (0.02 eV without RPBE)", "signs": "too near zero to tell"}, "rates": {"about": "By transition-state theory, at kT/h over the highest in free energy of the top and the two sides, with no tunnelling, diffusion or count of equivalent paths. Where two fragments meet, a constant is per site, and is to be multiplied by both coverages. The adsorbate's atoms vibrate harmonically on a rigid slab, with imaginary modes and those under 50 cm⁻¹ raised to that, which understates the entropy of what is loosely bound. They leave out the layer's own vibrations and the entropy of its arrangements.", "°C": [200, 300, 400], "forward": {"rev-vdW-DF2_zero_point_change_to_the_top_eV": -0.03, "rev-vdW-DF2_prefactor_over_the_top_at_300_°C_per_s": "8.8e+12", "log10_rate_constant_per_s": {"rev-vdW-DF2": [12.3, 12.4, 12.6], "r²SCAN+rVV10": [11.5, 11.8, 12.0], "optB88-vdW": [12.4, 12.5, 12.6], "RPBE": [12.2, 12.4, 12.5], "range": [0.9, 0.7, 0.6], "range_without_RPBE": [0.9, 0.7, 0.6]}}, "backward": {"rev-vdW-DF2_zero_point_change_to_the_top_eV": -0.04, "rev-vdW-DF2_prefactor_over_the_top_at_300_°C_per_s": "2.0e+13", "log10_rate_constant_per_s": {"rev-vdW-DF2": [-15.2, -10.1, -6.6], "r²SCAN+rVV10": [-17.8, -12.3, -8.5], "optB88-vdW": [-14.9, -10.0, -6.5], "RPBE": [-14.0, -9.1, -5.8], "range": [3.8, 3.2, 2.7], "range_without_RPBE": [2.9, 2.3, 2.0]}}, "from_the_gas": {"about": "Of an ideal gas that is trapped at every collision, and then either leaves or takes this step, on 15 sites a nm². It assumes a free way to where the path begins, which may be a ready hole in the layer, so the real chance may be orders of magnitude lower.", "collisions_per_site_and_s_at_10_Pa": [14000.0, 13000.0, 12000.0], "log10_chance_per_collision_if_the_way_in_is_free": {"rev-vdW-DF2": [0.0, 0.0, 0.0], "r²SCAN+rVV10": [0.0, 0.0, 0.0], "optB88-vdW": [0.0, 0.0, 0.0], "RPBE": [0.0, 0.0, 0.0], "range": [0.0, 0.0, 0.0], "range_without_RPBE": [0.0, 0.0, 0.0]}}}, "in_rev-vdW-DF2": {"apart": {"O2*": "O to 2 Rh; O to 1 Rh", "O*": "O to 3 Rh"}, "along_the_path": {"before": {"eV_against_the_top_on_the_structures_mesh": -0.07, "parting_O1–O2_Å": 1.43, "bonded": "O to 2 Rh; O to 1 Rh"}, "top": {"eV_against_the_top_on_the_structures_mesh": 0.0, "parting_O1–O2_Å": 1.65, "bonded": "O to 2 Rh; O to 1 Rh"}, "after": {"eV_against_the_top_on_the_structures_mesh": -2.55, "parting_O1–O2_Å": 2.9, "bonded": "O to 3 Rh (×2)"}}, "at_the_top": {"bonds_to_the_slab_Å": {"O1–Rh(s)": [2.02, 2.03], "O2–Rh(s)": [1.87]}, "bader_charge_e": -0.88, "bader_charges_e": {"O1": -0.47, "O2": -0.41}, "work_function_eV": {"the_layer_alone": 5.61, "with_it": 5.76}, "wavenumbers_cm-1": "406i 132 238 277 475 551", "to_the_nearest_spectators_Å": ["O1–P(l) 3.80", "O1–P(l) 3.80", "O2–F(l) 4.59"], "structure_Å": "O1 0.00 0.00 1.42; O2 0.01 1.63 1.68; Rh(s) 1.34 -0.12 -0.10; Rh(s) -1.32 -0.12 -0.10; Rh(s) 0.00 2.25 -0.09; P(l) 2.77 -2.51 2.14; P(l) -2.76 -2.51 2.14; F(l) 4.21 3.03 2.88"}}, "doubts": ["The barrier to getting through the layer from the gas has no estimate here, and may be what limits this step.", "Some of these results are doubtful; see the notes after them."], "notes_on_the_results": {"doubts": ["In rev-vdW-DF2 1 of 3 starts of O2* on the clean face didn't stay as they were. The lowest of those became 2 O*, 2.59 eV below the given state, which may be short-lived."]}, "run_times": ["a search for a fragment's layers with the learned potential PET-MAD (96 atoms): 1,648 s on 16 vCPUs (AMD EPYC).", "anneals by molecular dynamics, and relaxations with a learned potential, and not DFT (76 atoms): 96 s on one shared H100.", "relaxations with a learned potential, and not DFT (76 atoms): 1 s on one shared H100.", "rev-vdW-DF2 relaxation of a slab in our DFT code, 4 runs (76 atoms): 60 to 144 s each on 16 vCPUs (AMD EPYC).", "rev-vdW-DF2 single point on a slab in our DFT code, with a search for lower electronic states, 3 runs (76 to 78 atoms): 48 to 577 s each on 16 vCPUs (AMD EPYC, Intel Xeon).", "a search for a fragment's poses with the learned potential PET-MAD (66 atoms): 126 s on 16 vCPUs (AMD EPYC).", "a search for a step's saddles with the learned potential PET-MAD, 2 runs (66 to 78 atoms): 215 to 1,261 s each on 16 vCPUs (AMD EPYC).", "a search for a fragment's poses among spectators with the learned potential PET-MAD (78 atoms): 378 s on 16 vCPUs (Intel Xeon).", "rev-vdW-DF2 search for a saddle and its ends in our DFT code, with the learned potential PET-MAD choosing the steps (78 atoms): 1,606 s on 16 vCPUs (Intel Xeon).", "r²SCAN+rVV10 single point on a slab in our DFT code, with a search for lower electronic states, 2 runs (76 to 78 atoms): 117 s each on 16 vCPUs (AMD EPYC).", "optB88-vdW single point on a slab in our DFT code, with a search for lower electronic states, 2 runs (76 to 78 atoms): 39 to 72 s each on 16 vCPUs (AMD EPYC).", "RPBE single point on a slab in our DFT code, with a search for lower electronic states, 2 runs (76 to 78 atoms): 41 to 44 s each on 16 vCPUs (AMD EPYC).", "rev-vdW-DF2 force constants of an adsorbate by finite differences in our DFT code (78 atoms): 337 s on 16 vCPUs (Intel Xeon)."]}